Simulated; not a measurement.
{"formula": "CsAg4Cl7", "space_group": "Immm", "property": "band gap", "method": {"name": "HSE06, without phonons or spin–orbit coupling", "program": "dft", "known_error": "In our tests HSE06 left no gap in two magnets that are measured to have one of about 1 eV or more."}, "notes": ["The calculation keeps the crystal's symmetry, so it could miss a gap that needs orbitals or charges to order, or atoms to pair.", "The remaining notes are on the crystal's structure and ground state.", "Without a U, r²SCAN+rVV10 can turn an insulating oxide or halide with moments into a metal.", "r²SCAN+rVV10 can give a metal moments that are too large, or that the real one lacks, and can choose the wrong order."], "caution": "Some of these results are doubtful; see the notes after them.", "structure": {"cell": {"a": 5.259, "b": 5.551, "c": 20.118}, "sites": [["Cs", "2a", 0, 0, 0], ["Ag", "4i", 0, 0, 0.3785], ["Ag", "4j", 0.5, 0, 0.2482], ["Cl", "2c", 0.5, 0.5, 0], ["Cl", "4i", 0, 0, 0.2517], ["Cl", "4j", 0.5, 0, 0.122], ["Cl", "4j", 0.5, 0, 0.3765]], "relaxed_in": "r²SCAN+rVV10", "starting_structure": "a calculated one from the Alexandria database"}, "values": {"band_gap_eV": 0.0, "sizes_of_the_largest_moments_within_atomic_spheres_μB": {"Ag": 0.18, "Cl": 0.1}}, "ground_state": {"method": "r²SCAN+rVV10", "program": "dft", "energy_above_hull_meV_per_atom": 16, "band_gap_eV": 0.0, "magnetic_order": "ferromagnetic", "kind_of_order_is_decided_in_this_method": false}, "notes_on_the_results": {"notes": ["Neither spin has a gap at the Fermi level in HSE06.", "HSE06's run for the gap ends with other moments than the ground state's: the net moment per formula unit goes from 0.78 to 1.13 μB.", "The remaining notes are on the crystal's structure and ground state.", "The crystal's relaxation began in space group Imm2 with 12 atoms in the primitive cell, and ended within 0.03 Å of the higher symmetry of space group Immm.", "The magnetic order is undecided, since the lowest states are too close to rank with confidence."]}, "run_times": {"this_property": ["HSE06 single point with band energies (12 atoms, 64 k-points, bands at 6 k-points, spin-polarised): 2.5 min on 16 vCPUs (Intel Xeon).", "PBEsol+U single point (12 atoms, 9 k-points, spin-polarised): 10 s on 4 vCPUs (Intel Xeon).", "HSE06 single point (12 atoms, 64 k-points, spin-polarised): 2.2 min on 16 vCPUs (Intel Xeon).", "Together these used 76 vCPU-minutes."]}}